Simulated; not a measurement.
{"formula": "SrPdGe3", "space_group": "I4mm", "property": "relaxed structure and formation energy", "method": {"name": "r²SCAN", "program": "dft", "known_error": "On alloys and other crystals with few anions or none in our tests, it missed measured formation enthalpies by 0.05 eV per atom and volumes by 1.5% on average."}, "notes": ["A learned potential took the relaxation's first steps, and DFT finished it. No distortion of lower symmetry was looked for, except any that an order of spins or orbitals brings, so the crystal may be unstable against one.", "The hull is built from a list of measured and predicted phases of these elements, in the same method. Most of those were relaxed by a learned potential and then loosely by DFT, which in a few left the potential's cell as it was.", "In our tests the cohesive energies of 22 transition metals missed by 0.4 eV per atom on average, and a compound carries its elements' errors in proportion.", "The states at the Fermi level are averaged over about 0.1 eV.", "A label such as Ge1 counts that element's sites, in the structure's order.", "Our list of phases has no other structure of this formula, so none was compared."], "values": {"formation_energy_eV_per_atom": -0.562, "energy_above_hull_meV_per_atom": 0, "cohesive_energy_eV_per_atom": 4.07, "band_gap_eV": 0.0, "states_at_fermi_level_per_eV_per_atom": 0.34, "unenhanced_sommerfeld_coefficient_mJ_per_K2_per_mol_of_atoms": 0.81, "density_g_per_cm3": 6.62, "volume_Å3_per_atom": 20.66, "magnetic_order": "none", "dimensions_of_bonding": 3, "is_polar": true, "nearest_neighbours_Å": {"Pd–Ge": 2.51, "Sr–Ge": 3.33}, "neighbours": {"Sr": "12 Ge (4 at 3.33, 4 at 3.37 and 4 at 3.45 Å) and 4 Pd at 3.50 Å [1 more Ge at 4.11 Å]", "Pd": "5 Ge (1 at 2.51 and 4 at 2.52 Å) and 4 Sr at 3.50 Å", "Ge1": "1 Pd at 2.51 Å, 4 Ge at 2.69 Å and 4 Sr at 3.33 Å", "Ge2": "2 Pd at 2.52 Å, 2 Ge at 2.69 Å and 4 Sr (2 at 3.37 and 2 at 3.45 Å) [4 more Ge at 3.17 Å]"}, "lowest_mixture_of_other_formulas": [{"formula": "Sr2Pd3Ge5", "space_group": "Ibam", "share_of_atoms": 0.5, "formation_energy_eV_per_atom": -0.644, "structure_is_from": "Alexandria"}, {"formula": "Sr2PdGe3", "space_group": "Fmmm", "share_of_atoms": 0.3, "formation_energy_eV_per_atom": -0.753, "structure_is_from": "Alexandria"}, {"formula": "Ge", "share_of_atoms": 0.2}], "energy_above_that_mixture_meV_per_atom": -14}, "measured": ["The measured Debye temperature is 268 K, from the low-temperature heat capacity (Zeiringer, thesis, 2015).", "Measured: band gap 0 eV (BaNiSn3 type, a metal, no gap)."], "structure": {"cell": {"a": 4.484, "c": 10.277}, "sites": [["Sr", "2a", 0, 0, 0], ["Pd", "2a", 0, 0, 0.356], ["Ge", "2a", 0, 0, 0.5999], ["Ge", "4b", 0, 0.5, 0.245]], "relaxed_in": "r²SCAN", "before_relaxation": {"source": "a calculated one from the Materials Project", "space_group": "I4mm", "cell": {"a": 4.482, "c": 10.29}, "sites": [["Sr", "2a", 0, 0, 0], ["Pd", "2a", 0, 0, 0.3555], ["Ge", "2a", 0, 0, 0.5989], ["Ge", "4b", 0, 0.5, 0.2454]]}}, "notes_on_the_results": {"notes": ["The formation energy is relative to fcc Sr (ferromagnetic in r²SCAN, unlike the real metal; the moments lower it by about 8 meV per atom), fcc Pd (ferromagnetic in r²SCAN, unlike the real metal; the moments lower it by about 10 meV per atom) and diamond Ge.", "The relaxed crystal is itself among the listed phases, one from the Materials Project, and the Materials Project or the COD lists a sample in its space group.", "No moments survive from a start with parallel spins."]}, "run_times": {"relaxation_and_ground_state": ["The learned potential PET-MAD, first guess at the structure, which DFT may not use (5 atoms): 11 s on 4 vCPUs (AMD EPYC).", "r²SCAN single point, 4 runs (5 atoms): from 6 s (400 k-points, light settings) to 12 s (400 k-points, spin-polarised, light settings) on 4 vCPUs, summing to 40 s.", "r²SCAN relaxation (5 atoms, 400 k-points, 4 steps): 28 s on 4 vCPUs (Intel Xeon 6975P-C).", "r²SCAN single point with band energies (5 atoms, 432 k-points, bands at 199 k-points): 36 s on 4 vCPUs (Intel Xeon 6975P-C).", "Together these used 7.7 vCPU-minutes."]}}